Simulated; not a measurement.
{"formula": "Fr2U3S6", "space_group": "C2/m", "property": "magnetic ground state among collinear orders", "method": {"name": "r²SCAN+rVV10", "program": "dft", "known_error": "On compounds of Ce, Yb and the actinides in our tests, it told rightly whether a magnet has a net moment or is an antiferromagnet in 29 of 41, and gave moments to 30 of 43 that have no magnetic order."}, "notes": ["The moments are spins alone, and a site's is that within a sphere whose radius is about 0.4 of its atom's shortest bond.", "A label such as U1 counts that element's sites, in the structure's order.", "The values with spin–orbit coupling rest on a further run, with no atom moved and the spins started along c. All the others leave it out. A small change in an actinide's spin doesn't show that the coupling matters little.", "The polarisation is averaged over about 0.1 eV.", "Nearly all the compounds of Fr from which the hull is built are copies of like elements' compounds, so a missing competing phase is likelier than usual.", "A partly filled 5f shell has several states in r²SCAN, and a calculation can end in one that is up to 0.1 eV per atom above the lowest, with another gap and another ranking of the magnetic orders. In our tests, r²SCAN's volumes for metals with moments on uranium ran from 4% too small to 7% too large.", "The moments on uranium are the spins alone, without the orbital moment, which opposes the spin and is usually as large or larger. The real moments on uranium, and their order, may be quite different, and in many such metals they vanish.", "r²SCAN+rVV10 can give a metal moments that are too large, or that the real one lacks, and can choose the wrong order."], "caution": "Some of these results are doubtful; see the notes after them.", "values": {"magnetic_order": "ferromagnetic", "kind_of_order_is_decided_in_this_method": false, "net_moment_μB_per_formula_unit": 8.0, "magnetisation_T": 0.26, "site_moments_μB": {"U1": 2.38, "U2": 2.38, "S1": -0.05, "S2": -0.05}, "spin_polarisation_at_fermi_level_percent": 100, "whole_band_gap_of_the_insulating_spin_eV": 3.47, "with_spin_orbit": {"sizes_of_spin_moments_μB": {"U": 2.22}, "net_spin_moment_μB_per_formula_unit": 7.65}, "without_it_on_the_same_k_points": {"sizes_of_spin_moments_μB": {"U": 2.37}, "net_spin_moment_μB_per_formula_unit": 8.0}, "list_of_orders": [{"order": "parallel spins with another filling of the orbitals", "energy_meV_per_magnetic_atom": -6.1}, {"order": "spins opposed in none of the U2–U2 pairs at 4.09 Å, none of the U1–U2 pairs at 4.11 Å, none of the U2–U2 pairs at 4.12 Å and all of the U1–U1 pairs at 8.66 Å", "energy_meV_per_magnetic_atom": -0.9}, {"order": "parallel spins", "energy_meV_per_magnetic_atom": 0}, {"order": "spins opposed in all of the U2–U2 pairs at 4.09 Å, 2/3 of the U1–U2 pairs at 4.11 Å, half of the U2–U2 pairs at 4.12 Å and none of the U1–U1 pairs at 8.66 Å", "energy_meV_per_magnetic_atom": 30}]}, "structure": {"cell": {"a": 7.116, "b": 12.324, "c": 8.655, "beta": 105.87}, "sites": [["Fr", "4g", 0, 0.1668, 0], ["U", "2c", 0, 0, 0.5], ["U", "4h", 0, 0.334, 0.5], ["S", "4i", 0.2737, 0, 0.3236], ["S", "8j", 0.2247, 0.1672, 0.6759]], "relaxed_in": "r²SCAN+rVV10", "starting_structure": "a guess, made by putting other elements into another crystal's structure, with its cell estimated from like compounds, by learned potentials and a fit to DFT's volumes"}, "ground_state": {"method": "r²SCAN+rVV10", "program": "dft", "energy_above_hull_meV_per_atom": 0}, "notes_on_the_results": {"notes": ["By their coarse meshes of k-points, the list's energies can be several meV off.", "The magnetic order is undecided, since the lowest states are too close to rank with confidence. One of them has opposed spins and no net moment, and the values are for another.", "This is the lowest state found from 16 collinear starts. The list's distances and energies, per U, are from rougher runs with fewer k-points, on the structure relaxed from parallel spins. With the full k-points, and relaxed only where that promised a gain, the best other state lies within 0.1 meV per U of it. The list leaves out further states, from +17.9 up.", "It is a half-metal, with its gap in the minority spin. DFT can miss strong correlation in the 5f bands of uranium, so the real states at the Fermi level may be quite different.", "Spin–orbit coupling takes the ground state's density of states at the Fermi level from 0.34 to 0.45 per eV per atom."]}}